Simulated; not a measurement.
{"formula": "Bi2Ti2O7", "space_group": "C2/m", "property": "Raman spectrum", "method": {"name": "harmonic modes at Γ, from force constants, Born charges and Raman tensors by perturbation theory in r²SCAN, with Placzek's formula for a powder's areas at 532 nm and 300 K, off resonance", "program": "The DFT code, with our own scripts for the modes, their symmetries and their areas", "known_error": "In our tests on 40 insulators, half of 110 measured Raman lines were met within 1.4%, and nine in ten within 7%; the line of largest area was the one that is measured strongest in 8 of 10 crystals (whose spectra we took from memory), and no efficiency was set against a measured one."}, "notes": ["Strongest means of largest area. Widths aren't calculated, and a narrow line may stand taller.", "Only a few kinds of bond are examined in naming a mode's motion, so it may also stretch others.", "Wavevectors q are in the reciprocal axes of the conventional cell.", "The vibrations are calculated without spin–orbit coupling, which can shift them with such heavy atoms.", "The remaining notes are on the crystal's structure and ground state.", "With spin–orbit coupling a gap in r²SCAN is usually too narrow, so it needn't be nearer the real one than the gap without."], "caution": "Some of these results are doubtful; see the notes after them.", "structure": {"cell": {"a": 7.598, "b": 8.203, "c": 5.18, "beta": 96.2}, "sites": [["Bi", "4g", 0, 0.2845, 0], ["Ti", "4i", 0.2391, 0, 0.4594], ["O", "2c", 0, 0, 0.5], ["O", "4i", 0.3922, 0, 0.7719], ["O", "8j", 0.2254, 0.3279, 0.7408]], "relaxed_in": "r²SCAN", "starting_structure": "a calculated one from the Alexandria database"}, "values": {"lines_allowed_by_symmetry": 15, "strongest_line_cm-1": 66, "strongest_line_percent_of_area": 22, "strongest_line_efficiency_1e-9_per_cm_per_sr": 700, "total_efficiency_1e-9_per_cm_per_sr": 3200, "lines": [{"frequency_cm-1": 66, "symmetry": "Bg", "area_percent_of_strongest": 100, "kinetic_energy_and_motion": "Bi 55%, O 23%, Ti 23%"}, {"frequency_cm-1": 78, "symmetry": "Bg", "area_percent_of_strongest": 2, "kinetic_energy_and_motion": "Bi 78%"}, {"frequency_cm-1": 113, "symmetry": "Bg", "area_percent_of_strongest": 24, "kinetic_energy_and_motion": "Bi 65%, O 25%"}, {"frequency_cm-1": 137, "symmetry": "Ag", "area_percent_of_strongest": 57, "kinetic_energy_and_motion": "Bi 95%"}, {"frequency_cm-1": 173, "symmetry": "Ag", "area_percent_of_strongest": 30, "kinetic_energy_and_motion": "O 86%; turns Ti₂O₇ groups"}, {"frequency_cm-1": 198, "symmetry": "Bg", "area_percent_of_strongest": 74, "kinetic_energy_and_motion": "O 89%; stretches Bi–O"}, {"frequency_cm-1": 293, "symmetry": "Ag", "area_percent_of_strongest": 1, "kinetic_energy_and_motion": "O 60%, Ti 39%; bends Ti₂O₇ groups"}, {"frequency_cm-1": 311, "symmetry": "Bg", "area_percent_of_strongest": 11, "kinetic_energy_and_motion": "O 94%; stretches Bi–O"}, {"frequency_cm-1": 319, "symmetry": "Ag", "area_percent_of_strongest": 2, "kinetic_energy_and_motion": "O 64%, Ti 36%; bends Ti₂O₇ groups"}, {"frequency_cm-1": 381, "symmetry": "Ag", "area_percent_of_strongest": 17, "kinetic_energy_and_motion": "O 90%; bends Ti₂O₇ groups"}, {"frequency_cm-1": 418, "symmetry": "Bg", "area_percent_of_strongest": 3, "kinetic_energy_and_motion": "O 99%; bends Ti₂O₇ groups"}, {"frequency_cm-1": 450, "symmetry": "Ag", "area_percent_of_strongest": 2, "kinetic_energy_and_motion": "Ti 68%, O 31%; stretches Ti–O symmetrically"}, {"frequency_cm-1": 638, "symmetry": "Ag", "area_percent_of_strongest": 67, "kinetic_energy_and_motion": "O 77%, Ti 23%; stretches Ti–O antisymmetrically"}, {"frequency_cm-1": 654, "symmetry": "Bg", "area_percent_of_strongest": 9, "kinetic_energy_and_motion": "O 58%, Ti 41%; stretches Ti–O antisymmetrically"}, {"frequency_cm-1": 783, "symmetry": "Ag", "area_percent_of_strongest": 62, "kinetic_energy_and_motion": "O 89%; stretches Ti–O symmetrically"}], "optical_modes_by_where_symmetry_allows_them": {"Raman": "8Ag + 7Bg", "infrared": "6Au + 9Bu"}, "mean_electronic_permittivity": 5.04}, "ground_state": {"method": "r²SCAN", "program": "dft", "energy_above_hull_meV_per_atom": 47, "magnetic_order": "none"}, "notes_on_the_results": {"notes": ["The line at 198 cm⁻¹ is 74% as strong as the strongest, so the calculation's error could make them change places.", "In the vibration at 66 cm⁻¹, with the largest move of an atom taken as 0.1 Å, the first-order changes of length include −0.07 to +0.07 Å for Bi–O (2.23 to 2.53 Å long, and changing most at 2.53).", "For the three strongest lines, the sites with at least 15% of the kinetic energy are: Bi (55%), O3 (23%) and Ti (23%) in the Bg line at 66 cm⁻¹; O3 (86%) in the Bg line at 198 cm⁻¹; O2 (69%) and Ti (23%) in the Ag line at 638 cm⁻¹. An element's sites are numbered in the structure's order.", "Its harmonic spectrum, by frozen waves, has a mode of 36i cm⁻¹ at q = (1, 0, 1/2), so the crystal may distort at 0 K, and all of this is for the undistorted structure.", "The remaining notes are on the crystal's structure and ground state.", "Another structure of this formula, one from the Materials Project in space group Pna2_1, lies 29 meV per atom below the crystal.", "Without spin–orbit coupling, a wide gap in r²SCAN of an oxide of Bi is typically within about 10% of the measured edge of absorption."]}, "run_times": {"this_property": ["r²SCAN DFPT Γ-point phonons, permittivity and Born charges with their ground state (11 atoms, 54 k-points, further k-points of its own for the field's response): 20 s on 16 vCPUs (AMD EPYC).", "r²SCAN DFPT Raman tensors and χ⁽²⁾ with their ground state (11 atoms, 3×3×3 k-mesh, 4×4×4 k-mesh for the density and further k-points of its own for the field's response): 51 s on 16 vCPUs (AMD EPYC).", "Together these used 19 vCPU-minutes."]}}